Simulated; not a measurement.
{"formula": "ScNiPtAl", "space_group": "F-43m", "property": "Bader charges", "method": {"name": "r²SCAN, with Bader's analysis of the density", "program": "our DFT code", "known_error": "In our tests on over 100 crystals, our DFT code's and VASP's mean charges of an element differed by 0.01 e in the median, and by about 0.3 e at most, in perchlorates, where our DFT code's match a calculation with all the electrons."}, "notes": ["A Bader charge is not an oxidation state: in a salt it's usually smaller, and in an alloy it also counts how the atoms share the space.", "Our own script averages the atoms' charges, and gives any maximum of the density on a bond between two like atoms of a non-metal or metalloid to those atoms.", "Electrons between the atoms, as in an electride, count as an atom's unless the density has a maximum there.", "The values leave out spin–orbit coupling."], "caution": "The crystal's structure or ground state is in some doubt; see the notes after the results.", "structure": {"cell": {"a": 6.194}, "sites": [["Sc", "4a", 0, 0, 0], ["Ni", "4c", 0.25, 0.25, 0.25], ["Pt", "4d", 0.75, 0.75, 0.75], ["Al", "4b", 0.5, 0.5, 0.5]], "relaxed_in": "r²SCAN", "starting_structure": "a calculated one from the Open Quantum Materials Database"}, "values": {"mean_charges_e": {"Sc": 1.6, "Ni": -0.73, "Pt": -2.5, "Al": 1.63}, "mean_basin_volumes_Å3": {"Sc": 9.4, "Ni": 15.8, "Pt": 26.5, "Al": 7.7}}, "ground_state": {"method": "r²SCAN", "program": "our DFT code", "energy_above_hull_meV_per_atom": 67, "magnetic_order": "antiferromagnetic"}, "notes_on_the_results": {"notes": ["The remaining notes are on the crystal's structure and ground state.", "Only some starts reach its moments, and DFT often gives such a metal moments that the real one lacks, so this one's may not be real."]}, "run_times": {"this_property": ["Our DFT code, r²SCAN single point with Bader charges (8 atoms, 2,048 k-points, spin-polarised): 45 s on 16 vCPUs (AMD EPYC)."]}}